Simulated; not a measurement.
{"formula": "Au2SnS3", "space_group": "Cmc2_1", "property": "dielectric response", "method": {"name": "r²SCAN perturbation theory for the field, and r²SCAN+rVV10 finite displacements for the vibrations, at 0 K", "program": "dft", "known_error": "In our tests against measurements, in r²SCAN, electronic permittivities over 5, in transition metals' compounds, were typically 16% too high (12 crystals), and static ones under 20 in those compounds were 13% off (10, mostly measured at room temperature)."}, "notes": ["In our tests on crystals that have gaps under 1.5 eV and no Pb or Bi, the electronic permittivity was up to 40% off.", "The indices and the reflectance, at normal incidence, hold well below the gap and above the vibrations, and the polarisability is by Clausius and Mossotti's relation. A single permittivity is a mean over directions, and the single index and the reflectance follow from the mean electronic permittivity. The principal indices are listed lowest first, and the birefringence is their spread.", "Tensors have x along a and y in the plane of a and b, and a Born tensor is that of the atom at its site's listed position, with a row for each direction of the field. An element's sites are numbered in the structure's order.", "The listed frequencies are harmonic, at Γ and transverse, with each degenerate set given once. Stability away from Γ wasn't calculated.", "The static permittivity is for a cell that keeps its shape, so it leaves out any part from a piezoelectric strain.", "The values leave out spin–orbit coupling.", "The remaining notes are on the crystal's structure and ground state.", "The gap in r²SCAN+rVV10 is typically 20 to 30% too narrow, by our tests."], "caution": "Some of these results are doubtful; see the notes after them.", "structure": {"cell": {"a": 11.494, "b": 8.135, "c": 6.391}, "sites": [["Au", "8b", 0.1495, 0.0057, 0], ["Sn", "4a", 0, 0.3532, 0.3381], ["S", "4a", 0, 0.3658, 0.7202], ["S", "8b", 0.1757, 0.2013, 0.2564]], "relaxed_in": "r²SCAN+rVV10", "starting_structure": "a calculated one from the Alexandria database"}, "values": {"static_permittivity": 8.42, "electronic_permittivity": 6.61, "ionic_permittivity": 1.81, "refractive_index": 2.57, "principal_refractive_indices": [2.326, 2.682, 2.691], "birefringence": 0.365, "reflectance_below_the_gap": 0.194, "electronic_polarisability_Å3_per_formula_unit": 23.2, "static_permittivity_tensor": [[7.19, 0, 0], [0, 9.29, 0], [0, 0, 8.79]], "electronic_permittivity_tensor": [[5.41, 0, 0], [0, 7.24, 0], [0, 0, 7.19]], "born_charges_e": [{"site": "Au", "mean": 0.21, "tensor": [[0, -0.01, -0.01], [-0.04, 0.19, 0.06], [-0.01, 0.25, 0.45]]}, {"site": "Sn", "mean": 3.24, "tensor": [[2.53, 0, 0], [0, 4.04, 0.97], [0, -0.84, 3.14]]}, {"site": "S1", "mean": -1.94, "tensor": [[-0.98, 0, 0], [0, -2.32, -1.03], [0, -0.78, -2.51]]}, {"site": "S2", "mean": -0.86, "tensor": [[-0.78, 0.03, 0.02], [0.42, -1.04, -0.1], [0.06, 0.01, -0.76]]}], "infrared_active_frequencies_cm-1": [36, 41, 46, 51, 64, 68, 74, 78, 90, 96, 114, 122, 270, 280, 289, 302, 310, 316, 321, 321, 344, 349, 356, 374, 386], "permittivity_that_each_adds": [0.01, 0.01, 0.01, 0.02, 0.0, 0.01, 0.0, 0.11, 0.23, 0.5, 0.01, 0.08, 0.12, 0.0, 0.06, 0.01, 0.1, 0.06, 0.01, 0.0, 0.15, 0.28, 0.02, 0.0, 0.03], "other_optical_frequencies_cm-1": [43, 49, 61, 64, 84, 280, 306, 358], "highest_polar_longitudinal_frequency_cm-1": 389}, "ground_state": {"method": "r²SCAN+rVV10", "program": "dft", "energy_above_hull_meV_per_atom": 94, "magnetic_order": "none"}, "notes_on_the_results": {"notes": ["Light that passes straight through the layers has indices of 2.682 and 2.691, which differ by 0.009. The least direct gap is only 1.42 eV in r²SCAN+rVV10, whose gaps are usually too narrow, so the electronic permittivity and the figures that grow with it may be too large. In our tests r²SCAN's ε∞ was 7% above measurement in GaAs, but 29% in Cu₂O, whose band edge has d states.", "For a field straight across the layers the static permittivity is 7.19. Of the 1.81 that the ions add to the mean permittivity, 0.50 comes from the vibration at 96 cm⁻¹ (kinetic energy 69% S and 27% Sn), 0.28 from that at 349 cm⁻¹ (86% S and 14% Sn) and 0.23 from that at 90 cm⁻¹ (46% Sn, 29% Au and 25% S). The lowest vibration that adds 0.1 or more is at 78 cm⁻¹ (58% Au, 27% Sn and 15% S), and adds 0.11. The polar vibrations' mean frequency, weighted by what each adds and taken over inverse squares, is 124 cm⁻¹. That leaves out those under 78 cm⁻¹, which together add only 0.06.", "The lowest optical vibration's kinetic energy is 93% Au, and the highest one's 86% S and 13% Sn.", "The remaining notes are on the crystal's structure and ground state.", "The crystal's relaxation moved far from the starting structure.", "Learned potentials relaxed some other structures of this formula and put them higher, and DFT didn't calculate them, so one may still be lower."]}, "run_times": {"this_property": ["r²SCAN+rVV10 finite-difference Γ-point phonons with their ground state (12 atoms, 105 k-points): 3.9 min on 16 vCPUs (Intel Xeon).", "r²SCAN DFPT permittivity and Born charges with their ground state (12 atoms, 105 k-points, further k-points of its own for the field's response): 70 s on 16 vCPUs (Intel Xeon).", "Together these used 81 vCPU-minutes."]}}